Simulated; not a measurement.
{"guest": "C", "face": "NiSi(010)", "about": "C on the face and between the atoms under it. That bears on whether it gathers at the face of a growing film of NiSi, or is buried in it. The face was cut from the crystal with a = 5.16, b = 3.36, c = 5.60 Å, with Ni and Si outermost.", "coverage": "1 C atom in the cell, or 1.7 on each nm²", "method": "Plane-wave PAW DFT in VASP 6.6.1, with its usual datasets at 450 eV. rev-vdW-DF2 made the structures, from the proposals of the learned potential PET-MAD. RPBE, BEEF-vdW and r²SCAN+rVV10 are single points on those, with all lengths scaled to each one's own lattice. The face is an ideal one, in a small cell with no other defect, and energies are electronic unless they say otherwise. The slab is Ni28Si28, 10.0 Å thick with its lowest 16 atoms held, in a cell of 0.58 nm² by 23.6 Å. Its k-mesh is 3×3 for structures and 5×5 for energies, which are extrapolated from a Gaussian smearing of 0.2 eV, and have a dipole correction. The slab's runs have no spin, and each state was tested for a magnet from one start in rev-vdW-DF2. Against rev-vdW-DF2's, lengths are +1.0% in RPBE, +0.5% in BEEF-vdW, -0.8% in r²SCAN+rVV10. A depth is measured from the surface that a ball of radius 4 Å traces as it rolls over the film's nuclei. An atom is on the face where that is negative, shallow down to 2.15 Å, and deep from there to 4.3 Å.", "search": "PET-MAD relaxed 224 starts of the atom, on the face and under it, and found 20 minima that leave the other atoms on their sites. DFT relaxed the lowest few of each zone, and also started in up to three shallow holes where PET-MAD has no minimum. A zone's state is the lowest that ended there. Any structure in which whole planes of the film had slid was set aside, even if lower, since these values are for the unfaulted film. PET-MAD then tried 96 bands between near minima, and 48 pushes of the atom. A top is the highest saddle that DFT converged on the lowest route that was found between two states, and was followed down on both sides. A route may begin at any site on the face whose depth is less than −0.8 Å, since moves along the face are taken to be easier. A lower state or route may exist, and a hop this near the face needn't have the bulk's barrier. Last, as a test, each buried state with a film atom over 0.6 Å off its clean site was shaken at random, by about 0.08 Å an atom, and relaxed again. One such shake can miss an unstable state.", "known_errors": ["Our check against measurements, mostly quoted ones, had only lone atoms in pure metals, with no halogen and only two on a lattice site. It added the interstitials' zero-point energies. For the deepest H's energy against the enthalpy of solution in the bulk, in 14 cases (H), rev-vdW-DF2 was off by a mean 0.11 eV (24% of their mean size), and by 21% in the changes between them, which met our mark. The first figure is 42% in RPBE, 52% in BEEF-vdW and 23% in r²SCAN+rVV10. For the face's state against the deepest, beside the enthalpy of segregation, in 15 cases (C, S, Si and H), rev-vdW-DF2 was off by a mean 0.29 eV (23% of their mean size), and by 56% in the changes between them, which missed our mark. The first figure is 25% in RPBE, 25% in BEEF-vdW and 30% in r²SCAN+rVV10. Those on a lattice site were off by 0.70 eV (50%) and 0.75 eV (79%), against measurements that we had marked beforehand as weak.", "For the barriers against measured ones, most of which are of diffusion in the bulk and were set beside the inner hop's, in 15 cases (C, H, N and O), rev-vdW-DF2 was off by a mean 0.24 eV (18% of their mean size), and by 34% in the changes between them, which missed our mark. The first figure is 17% in RPBE, 19% in BEEF-vdW and 19% in r²SCAN+rVV10.", "In random samples, the differences between a case's states and tops moved by a mean 0.01 eV (1% of their mean size) and at most 0.10 eV, in 174 cases, with two more k-points each way in rev-vdW-DF2. Lone atoms' formation energies then moved by a mean 0.01 eV (1% of their mean size) and at most 0.14 eV, in 171 cases. The Bader charges' grid wasn't tested.", "Our DFT code, a second code with its own datasets, differed on the energies between states and tops by a mean 0.02 eV (1% of their mean size) and at most 0.14 eV, in 122 cases, and in r²SCAN+rVV10 by a mean 0.02 eV (1% of their mean size) and at most 0.15 eV, in 122 cases. It didn't repeat the formation energies.", "On lattice sites, a larger slab moved those differences in rev-vdW-DF2 by a mean 0.11 eV (13% of their mean size) and at most 0.53 eV, in 18 cases, and the formation energies by a mean 0.09 eV (5% of their mean size) and at most 0.59 eV, in 20 cases.", "Between the atoms, a larger slab moved those differences in rev-vdW-DF2 by a mean 0.08 eV (4% of their mean size) and at most 0.37 eV, in 9 cases, and the formation energies by a mean 0.05 eV (4% of their mean size) and at most 0.20 eV, in 9 cases.", "With three times the starts, on the same potential, 1 of 119 states and 1 of 15 tops were new or over 0.05 eV lower."], "states": {"on the face": {"formation_energy_eV": {"from": "CH4 less 2 H2, in the gas", "rev-vdW-DF2": 1.76, "RPBE": 2.08, "BEEF-vdW": 1.82, "r²SCAN+rVV10": 1.83, "range": "0.32 eV, 17% of their mean size", "signs": "agree"}, "in_rev-vdW-DF2": {"depth_Å": -0.81, "height_over_the_clean_face's_outermost_atoms_Å": 0.5, "nearest_neighbours_Å": {"Si": [1.81, 1.83], "Ni": [1.95, 2.18]}, "bader_charge_e": -1.77, "largest_move_of_a_film_atom_Å": 0.23, "strain_energy_of_the_film_without_its_guests_on_the_structures_mesh_eV": 0.17, "wavenumbers_cm-1": "377 484 824", "it_and_its_neighbours_Å": "C 0.00 0.00 0.50; Si 1.45 1.05 0.19; Si -1.75 0.35 0.11; Ni 1.31 -1.35 -0.03; Ni -0.13 0.18 -1.67"}}, "shallow": {"formation_energy_eV": {"from": "CH4 less 2 H2, in the gas", "rev-vdW-DF2": 2.42, "RPBE": 2.78, "BEEF-vdW": 2.52, "r²SCAN+rVV10": 2.55, "range": "0.36 eV, 14% of their mean size", "signs": "agree"}, "energy_over_that_on_the_face_eV": {"rev-vdW-DF2": 0.67, "RPBE": 0.7, "BEEF-vdW": 0.69, "r²SCAN+rVV10": 0.71, "range": "0.04 eV, 6% of their mean size", "signs": "agree"}, "in_rev-vdW-DF2": {"depth_Å": 0.0, "height_over_the_clean_face's_outermost_atoms_Å": -0.24, "nearest_neighbours_Å": {"Si": [1.85], "Ni": [1.95, 1.95, 2.27]}, "bader_charge_e": -1.3, "largest_move_of_a_film_atom_Å": 1.47, "strain_energy_of_the_film_without_its_guests_on_the_structures_mesh_eV": 1.05, "wavenumbers_cm-1": "221 407 690", "it_and_its_neighbours_Å": "C 0.00 0.00 -0.24; Si -1.39 0.90 0.60; Ni 1.85 -0.60 -0.13; Ni -0.25 -1.93 -0.20; Ni -1.77 -0.49 -1.58"}}, "deep": {"formation_energy_eV": {"from": "CH4 less 2 H2, in the gas", "rev-vdW-DF2": 3.64, "RPBE": 4.04, "BEEF-vdW": 3.79, "r²SCAN+rVV10": 3.93, "range": "0.40 eV, 10% of their mean size", "signs": "agree"}, "energy_over_that_on_the_face_eV": {"rev-vdW-DF2": 1.88, "RPBE": 1.96, "BEEF-vdW": 1.97, "r²SCAN+rVV10": 2.1, "range": "0.22 eV, 11% of their mean size", "signs": "agree"}, "in_rev-vdW-DF2": {"depth_Å": 2.58, "height_over_the_clean_face's_outermost_atoms_Å": -2.92, "nearest_neighbours_Å": {"Si": [1.85, 1.92, 2.1], "Ni": [1.94, 1.97, 2.08]}, "bader_charge_e": -1.93, "largest_move_of_a_film_atom_Å": 0.67, "strain_energy_of_the_film_without_its_guests_on_the_structures_mesh_eV": 1.11, "wavenumbers_cm-1": "497 584 692", "it_and_its_neighbours_Å": "C 0.00 0.00 -2.92; Si 1.09 1.47 -3.20; Si 0.58 -1.80 -3.20; Ni -1.39 1.22 -3.51; Ni 0.58 -0.38 -1.07; Ni 0.29 -0.21 -4.96; Si -1.66 -0.34 -1.68"}}}, "barriers": {"rates": "By transition-state theory for one atom, at kT/h over the highest in free energy of the top and the two states, with no tunnelling or count of equivalent paths. Only that atom vibrates, harmonically and as in rev-vdW-DF2, with modes under 50 cm⁻¹ raised to that. At a top it has the two modes across its own motion.", "°C": [200, 300, 400], "from the face to the shallow state": {"route": "PET-MAD's route has 2 saddles, of which DFT tried the highest 2. DFT tried the tops of 3 routes.", "inward": {"barrier_eV": {"rev-vdW-DF2": 1.33, "RPBE": 1.38, "BEEF-vdW": 1.38, "r²SCAN+rVV10": 1.47, "range": "0.14 eV, 10% of their mean size"}, "rev-vdW-DF2_zero_point_change_to_the_top_eV": -0.04, "rev-vdW-DF2_prefactor_at_300_°C_per_s": "8.7e+12", "log10_rate_constant_per_s": {"rev-vdW-DF2": [-0.9, 1.5, 3.3], "RPBE": [-1.5, 1.1, 2.9], "BEEF-vdW": [-1.4, 1.1, 2.9], "r²SCAN+rVV10": [-2.4, 0.3, 2.2], "range": [1.5, 1.2, 1.1]}}, "outward": {"barrier_eV": {"rev-vdW-DF2": 0.67, "RPBE": 0.68, "BEEF-vdW": 0.69, "r²SCAN+rVV10": 0.76, "range": "0.09 eV, 13% of their mean size"}, "rev-vdW-DF2_zero_point_change_to_the_top_eV": -0.01, "rev-vdW-DF2_prefactor_at_300_°C_per_s": "5.2e+12", "log10_rate_constant_per_s": {"rev-vdW-DF2": [5.8, 7.0, 7.9], "RPBE": [5.6, 6.8, 7.7], "BEEF-vdW": [5.5, 6.8, 7.7], "r²SCAN+rVV10": [4.8, 6.2, 7.2], "range": [1.0, 0.8, 0.7]}}, "top_in_rev-vdW-DF2": {"depth_Å": -0.1, "height_over_the_clean_face's_outermost_atoms_Å": -0.11, "nearest_neighbours_Å": {"Si": [1.84], "Ni": [1.9, 1.92, 2.28]}, "bader_charge_e": -1.18, "largest_move_of_a_film_atom_Å": 1.27, "strain_energy_of_the_film_without_its_guests_on_the_structures_mesh_eV": 1.01, "wavenumbers_cm-1": "389 693", "it_and_its_neighbours_Å": "C 0.00 0.00 -0.11; Si 1.21 1.11 0.75; Ni 0.47 -1.85 -0.13; Ni -1.02 -0.46 -1.67; Ni 0.26 1.78 -1.50"}, "minima_on_its_two_sides_in_rev-vdW-DF2": {"outer": {"is": "on the face", "depth_Å": -0.81, "eV_against_the_top_on_the_structures_mesh": -1.33}, "inner": {"is": "with one of the film's atoms moved by over 1.5 Å", "depth_Å": 0.03, "eV_against_the_top_on_the_structures_mesh": -0.26}}}, "from the shallow state to the deep state": {"route": "PET-MAD's route has 6 saddles, of which DFT tried the highest 4. DFT tried the tops of 3 routes.", "inward": {"barrier_eV": {"rev-vdW-DF2": 1.64, "RPBE": 1.59, "BEEF-vdW": 1.61, "r²SCAN+rVV10": 1.81, "range": "0.22 eV, 13% of their mean size"}, "rev-vdW-DF2_zero_point_change_to_the_top_eV": -0.01, "rev-vdW-DF2_prefactor_at_300_°C_per_s": "4.6e+12", "log10_rate_constant_per_s": {"rev-vdW-DF2": [-4.8, -1.7, 0.4], "RPBE": [-4.2, -1.2, 0.9], "BEEF-vdW": [-4.4, -1.4, 0.7], "r²SCAN+rVV10": [-6.5, -3.2, -0.8], "range": [2.3, 2.0, 1.7]}}, "outward": {"no_single_barrier_or_rate": "On PET-MAD the route passes a minimum 1.1 eV under this state, at a depth of 0.1 Å, from which it has to climb 0.9 eV. If it is that deep, it would hold the atom, and the top's height wouldn't give the time that this way takes.", "top_over_this_state_eV": {"rev-vdW-DF2": 0.43, "RPBE": 0.32, "BEEF-vdW": 0.33, "r²SCAN+rVV10": 0.42, "range": "0.11 eV, 29% of their mean size"}}, "top_in_rev-vdW-DF2": {"depth_Å": 1.66, "height_over_the_clean_face's_outermost_atoms_Å": -2.26, "nearest_neighbours_Å": {"Si": [1.87, 1.89, 2.28], "Ni": [1.94, 2.27, 2.31]}, "bader_charge_e": -1.73, "largest_move_of_a_film_atom_Å": 1.52, "strain_energy_of_the_film_without_its_guests_on_the_structures_mesh_eV": 1.79, "wavenumbers_cm-1": "473 707", "it_and_its_neighbours_Å": "C 0.00 0.00 -2.26; Si 0.61 -1.33 -3.42; Si -1.69 0.26 -1.45; Ni 0.79 0.10 -0.49; Ni -1.21 1.60 -3.33; Si 1.05 1.80 -3.20; Ni -0.94 -1.99 -1.56"}, "minima_on_its_two_sides_in_rev-vdW-DF2": {"outer": {"is": "with one of the film's atoms moved by over 1.5 Å", "depth_Å": 1.21, "eV_against_the_top_on_the_structures_mesh": -0.34}, "inner": {"is": "with one of the film's atoms moved by over 1.5 Å", "depth_Å": 2.31, "eV_against_the_top_on_the_structures_mesh": -0.46}}}}, "doubts": ["Some of these results are doubtful; see the notes after them."], "notes_on_the_results": {"doubts": ["The shallow state has one of the film's atoms 1.5 Å off its site, so its energy includes that rearrangement.", "The deep state isn't the lowest that was found. A structure with one of the film's atoms moved by over 1.5 Å lies 0.03 eV lower, in rev-vdW-DF2 on the structures' mesh, and such structures weren't sought for themselves."]}, "run_times": ["rev-vdW-DF2 single points on a crystal at several volumes in VASP (8 atoms): 1,259 s on 16 vCPUs (AMD EPYC).", "RPBE single points on a crystal at several volumes in VASP (8 atoms): 200 s on 16 vCPUs (AMD EPYC).", "BEEF-vdW single points on a crystal at several volumes in VASP (8 atoms): 592 s on 16 vCPUs (AMD EPYC).", "r²SCAN+rVV10 single points on a crystal at several volumes in VASP (8 atoms): 719 s on 16 vCPUs (AMD EPYC).", "a search with the learned potential PET-MAD, 6 runs (56 to 57 atoms): 14 to 3,662 s each on 16 vCPUs (AMD EPYC, Intel Xeon).", "rev-vdW-DF2 relaxation of a slab in VASP, with the learned potential PET-MAD choosing the steps, 17 runs (56 to 57 atoms): 220 to 1,483 s each on 16 vCPUs (AMD EPYC, Intel Xeon).", "rev-vdW-DF2 single point on a slab in VASP, with Bader's charges by critic2, 6 runs (56 to 57 atoms): 396 to 656 s each on 16 vCPUs (AMD EPYC, Intel Xeon).", "RPBE, BEEF-vdW and r²SCAN+rVV10 single points on a slab in VASP, 6 runs (56 to 57 atoms): 1,738 to 2,698 s each on 16 vCPUs (AMD EPYC, Intel Xeon).", "rev-vdW-DF2 test for spin in VASP (56 atoms): 1,442 s on 16 vCPUs (AMD EPYC).", "rev-vdW-DF2 test for spin, force constants of a guest, and single point without it in VASP, 5 runs (57 atoms): 1,712 to 8,009 s each on 16 vCPUs (AMD EPYC).", "rev-vdW-DF2 search for a saddle in VASP, with the learned potential PET-MAD choosing the steps, 13 runs (57 atoms): 634 to 1,619 s each on 16 vCPUs (AMD EPYC, Intel Xeon).", "rev-vdW-DF2 relaxations from a saddle's two sides in VASP, with the learned potential PET-MAD choosing the steps, 3 runs (57 atoms): 1,255 to 1,728 s each on 16 vCPUs (AMD EPYC, Intel Xeon).", "rev-vdW-DF2 band between two minima in VASP, with the learned potential PET-MAD choosing the steps (57 atoms): 3,506 s on 32 vCPUs (Intel Xeon).", "rev-vdW-DF2 relaxation of a molecule, and its single points in four functionals, in VASP, 2 runs (2 to 5 atoms): 132 to 153 s each on 16 vCPUs (AMD EPYC)."]}